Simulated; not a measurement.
{"formula": "TbCoSi", "space_group": "Pnma", "property": "magnetic ground state among collinear orders", "method": {"name": "r²SCAN", "program": "our DFT code", "known_error": "On metals of V to Ni other than oxides and halides in our tests, it told rightly whether a magnet has a net moment or is an antiferromagnet in 82 of 96, made strong magnets' net moments 14% too large on average, and gave moments to 13 of 22 that have no magnetic order. Its competing phases and elements may have used any of our builds. Put on one zero, their energies agreed within 0.13 meV per atom in nine of ten, but about one magnetic run in fifty ended in another state."}, "notes": ["The moments are spins alone, and a site's is that within a sphere whose radius is about 0.4 of its atom's shortest bond.", "A real form can lie above another if it is made at high pressure or temperature. DFT can also misrank two forms, as r²SCAN puts rutile above anatase, and hcp Co above bcc.", "Tb is calculated as trivalent, with its 4f electrons held in the core, so their moment and levels are left out. Its PAW file is pslibrary's, regenerated with an added f projector that was set by agreement with VASP.", "r²SCAN puts the magnetic metals Cr, Fe and Co too low in energy beside many of their compounds, so one that has been made can seem unstable, most of all where that element is among its competing phases.", "Plain r²SCAN's moments in the antiferromagnetic metals that we tested were about right where the measured ones are large, but 1 to 2 μB too high where those are about 2 μB or less. Plain r²SCAN also gives moments, small or large, to many metals that have no magnetic order."], "caution": "Some of these results are doubtful; see the notes after them.", "structure": {"cell": {"a": 7, "b": 4.243, "c": 6.739}, "sites": [["Tb", "4c", 0.0252, 0.25, 0.1864], ["Co", "4c", 0.3537, 0.25, 0.9304], ["Si", "4c", 0.1911, 0.25, 0.6087]], "relaxed_in": "r²SCAN", "starting_structure": "a calculated one from the Materials Project"}, "values": {"magnetic_order_without_4f_moments": "antiferromagnetic", "kind_of_order_is_decided_in_this_method": true, "net_moment_without_4f_moments_μB_per_formula_unit": 0.0, "site_moments_without_4f_moments_μB": {"Co": [1.04, -1.04]}, "list_of_orders": [{"order": "the ground state's order (spins opposed in none of the Co–Co pairs at 2.99 Å, all at 4.25 Å and all at 4.28 Å)", "energy_meV_per_magnetic_atom": -21}, {"order": "spins opposed in half of the Co–Co pairs at 2.99 Å, half at 4.25 Å and none at 4.28 Å (0.8 μB on Co)", "energy_meV_per_magnetic_atom": -14.1}, {"order": "spins opposed in half of the Co–Co pairs at 2.99 Å, half at 4.25 Å and all at 4.28 Å (0.7 μB on Co)", "energy_meV_per_magnetic_atom": -13.0}, {"order": "spins opposed in half of the Co–Co pairs at 2.99 Å, half at 4.25 Å and half at 4.28 Å (0.8 μB on Co)", "energy_meV_per_magnetic_atom": -12.7}, {"order": "spins opposed in all of the Co–Co pairs at 2.99 Å, all at 4.25 Å and none at 4.28 Å (0.6 μB on Co)", "energy_meV_per_magnetic_atom": -4.5}, {"order": "parallel spins (0.2 μB on Co)", "energy_meV_per_magnetic_atom": 0}]}, "ground_state": {"method": "r²SCAN", "program": "our DFT code", "energy_above_hull_meV_per_atom": 50}, "notes_on_the_results": {"notes": ["By their coarse meshes of k-points, the list's energies can be several meV off.", "The crystal lies 50 meV per atom above another structure of this formula, one from the Materials Project in space group P4/nmm.", "Spins are parallel out to 3.09 Å, and opposed in 2/3 of the Co–Co pairs at 4.24 Å and in all at 4.26 Å. The spins form (100) layers 1.4 to 2.0 Å apart, two up and two down.", "This is the lowest state found from 15 collinear starts. The list's distances and energies, per Co, are from rougher runs with fewer k-points, on the structure relaxed from parallel spins. With the two compared states relaxed and with the full k-points, this state lies 35 meV per Co below parallel spins. The list leaves out further states, from −12.0 up."]}}